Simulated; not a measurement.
{"formula": "Ba2VBr6", "space_group": "P2_1/c", "property": "orbital make-up of the electronic states", "method": {"name": "r²SCAN+U+rVV10 (U = 1 eV on V), with Löwdin's projections of the states", "program": "our DFT code", "known_error": "In our tests on eleven compounds of Cr to Ni, VASP's U, which acts on other orbitals than our DFT code's, gave the d states 1 to 9 points more of the valence edge, in one made the lowest empty state another band's, and moved the d states' centre up by up to 0.4 eV and the anion's p down by up to 0.6 in the five where those were compared, while another choice of orbitals often changes a share by 10 to 60% of itself."}, "notes": ["Our DFT code projects the states on free atoms' orbitals, made orthogonal by Löwdin's method, and our own script averages over energy, so counts and shares are approximate.", "A shell's centre is the mean energy of the middle 80% of its filled states, over all its element's atoms, and its marks are the means around their 10% and 90% points. Its count includes its share of the bonds, so a formally empty shell has one too.", "Energies are from the valence-band top, and states are counted down to −17 eV. A shell may have gaps between its marks, so its centre is a mean and needn't be a level. Weight in a distant band can pull a mark far out, and the centre too.", "The U lowers the filled states of the shell that it acts on and raises the empty ones, so these figures depend on its size.", "The shares of the highest filled and the lowest empty state are means over any states that are degenerate with them. Those within 0.3 eV can differ, since a flatter band nearby can outweigh that state.", "The rest of the states lies in shells that aren't named, such as most elements' outer s, or in no orbital, as between the atoms. Most metals' empty p shells aren't projected on, so their neighbours' counts and shares take in part of that weight.", "The empty d shell of Ba is projected on for the shares, and not for the counts.", "The d shell of Ba is wide enough to take in part of the neighbours' states, so its weight in the filled states can be too high.", "These states are calculated without spin–orbit coupling, which would split Ba 5p and Br 4p.", "The remaining notes are on the crystal's structure and ground state.", "In our tests on five chlorides and bromides, the gap in r²SCAN with a U was up to 1.5 eV too narrow.", "r²SCAN+U+rVV10 can choose the wrong magnetic order, or give one to a crystal that really has none."], "caution": "The crystal's structure or ground state is in some doubt; see the notes after the results.", "values": {"filled_shells": {"Ba 5p": {"electrons_per_atom": 6.0, "centre_eV": -12.63, "lower_mark_eV": -13.0, "upper_mark_eV": -12.4}, "V 3d": {"electrons_per_atom": 3.7, "centre_eV": -0.74, "lower_mark_eV": -3.4, "upper_mark_eV": 0.0}, "Br 4p": {"electrons_per_atom": 5.7, "centre_eV": -2.74, "lower_mark_eV": -3.9, "upper_mark_eV": -1.7}}, "shares_within_0.3_eV_of_the_valence_band_top_percent": {"V 3d": 85, "Br 4p": 13, "Ba 5d": 1, "the rest": 1}, "shares_within_0.3_eV_of_the_conduction_band_bottom_percent": {"V 3d": 76, "Br 4p": 12, "Ba 5d": 6, "the rest": 6}, "shares_of_the_highest_filled_state_percent": {"V 3d": 83, "Br 4p": 16, "Ba 5d": 1, "the rest": 1}, "shares_of_the_lowest_empty_state_percent": {"V 3d": 76, "Br 4p": 10, "Ba 5d": 8, "the rest": 6}}, "structure": {"cell": {"a": 6.893, "b": 8.158, "c": 12.112, "beta": 123.51}, "sites": [["Ba", "4e", 0.287, 0.1028, 0.7434], ["V", "2a", 0, 0, 0], ["Br", "4e", 0.1664, 0.0161, 0.2545], ["Br", "4e", 0.2095, 0.7078, 0.0458], ["Br", "4e", 0.3656, 0.1691, 0.0443]], "relaxed_in": "r²SCAN+U+rVV10 (U = 1 eV on V)", "starting_structure": "a calculated one from the Alexandria database"}, "ground_state": {"method": "r²SCAN+U+rVV10", "program": "our DFT code", "energy_above_hull_meV_per_atom": 6, "magnetic_order": "antiferromagnetic", "kind_of_order_is_decided_in_this_method": false}, "notes_on_the_results": {"notes": ["The highest energy at which Ba 5p holds most of the states is −12.35 eV, and the next band begins 7.75 eV above that.", "The remaining notes are on the crystal's structure and ground state.", "The magnetic order is undecided, since the lowest states are too close to rank with confidence.", "The gap depends on the order: in r²SCAN+U+rVV10 and on the same k-points, another state, with a net moment of 3.0 μB per formula unit, has a gap that is 0.13 eV narrower."]}, "run_times": {"this_property": ["Our DFT code, r²SCAN+U+rVV10 single point with density of states, 2 runs (18 atoms, 36 k-points, 336-point k-mesh for the density of states, spin-polarised): 1.9 to 7.5 min each on 16 vCPUs.", "Of these, the runs added for the analysis of the shells (methods run: r²SCAN+U+rVV10) used 30 vCPU-minutes.", "Of these, the runs added for the analysis of the band edges (methods run: r²SCAN+U+rVV10) used 2.0 vCPU-hours.", "A calculation may also rest on runs that weren't added for it."]}}